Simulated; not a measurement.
{"formula": "Zr3RhCu2", "space_group": "P4/mmm", "property": "magnetic ground state among collinear orders", "method": {"name": "r²SCAN", "program": "dft", "known_error": "On metals with no moment on V to Ni or in an f shell in our tests, it told rightly whether a magnet has a net moment or is an antiferromagnet in 4 of 7, gave moments to 7 of 18 that have no magnetic order, and made weak magnets' moments several times too large. Its competing phases and elements may have used any of our builds. Put on one zero, their energies agreed within 0.13 meV per atom in nine of ten, but about one magnetic run in fifty ended in another state."}, "notes": ["The moments are spins alone, and a site's is that within a sphere whose radius is about 0.4 of its atom's shortest bond.", "A label such as Zr1 counts that element's sites, in the structure's order.", "r²SCAN can give a metal moments that are too large, or that the real one lacks, and can choose the wrong order."], "caution": "Some of these results are doubtful; see the notes after them.", "values": {"magnetic_order": "ferromagnetic", "kind_of_order_is_decided_in_this_method": false, "net_moment_μB_per_formula_unit": 0.87, "magnetisation_T": 0.097, "site_moments_μB": {"Zr1": 0.39, "Zr2": 0.04, "Cu": 0.05}, "spin_polarisation_at_fermi_level_percent": -17, "list_of_orders": [{"order": "spins opposed in none of the Zr1–Zr1 pairs at 3.31 Å and all at 9.53 Å", "energy_meV_per_magnetic_atom": -2.8}, {"order": "parallel spins", "energy_meV_per_magnetic_atom": 0}, {"order": "spins opposed in none of the Zr1–Zr1 pairs at 3.31 Å and half at 9.53 Å", "energy_meV_per_magnetic_atom": 2.7}, {"order": "spins opposed in 1/4 of the Zr1–Zr1 pairs at 3.31 Å and none at 9.53 Å", "energy_meV_per_magnetic_atom": 22}]}, "structure": {"cell": {"a": 3.311, "c": 9.531}, "sites": [["Zr", "1a", 0, 0, 0], ["Zr", "2g", 0, 0, 0.3322], ["Rh", "1d", 0.5, 0.5, 0.5], ["Cu", "2h", 0.5, 0.5, 0.1712]], "relaxed_in": "r²SCAN", "starting_structure": "a calculated one from the Alexandria database"}, "ground_state": {"method": "r²SCAN", "program": "dft", "energy_above_hull_meV_per_atom": 64}, "notes_on_the_results": {"notes": ["By their coarse meshes of k-points, the list's energies can be several meV off.", "The polarisation is averaged over about 0.1 eV, and is negative since it favours the minority spin.", "The magnetic order is undecided, since the lowest states are too close to rank with confidence. One of them has opposed spins and no net moment, and the values are for another.", "This is the lowest state found from nine collinear starts. The list's distances and energies, per magnetic atom, are from rougher runs with fewer k-points, on the structure relaxed from parallel spins. With the full k-points, and relaxed only where that promised a gain, the best other state lies 1.3 meV per magnetic atom higher. The list leaves out further states, from +38 up. The atoms that count as magnetic here are 1/3 of the Zr."]}}